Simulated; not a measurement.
{"formula": "BaInNpO6", "space_group": "P-31c", "property": "orbital make-up of the electronic states", "method": {"name": "r²SCAN, with Löwdin's projections of the states", "program": "our DFT code", "known_error": "In our tests on 61 crystals, our DFT code and VASP agreed within 0.05 eV on a centre and 1 point on a share nine times in ten, but another choice of orbitals often changes a share by 10 to 60% of itself, and typically moves a centre by 0.1 eV, or by 0.3 for an early metal's d and 0.7 for a metal's p."}, "notes": ["Our DFT code projects the states on free atoms' orbitals, made orthogonal by Löwdin's method, and our own script averages over energy, so counts and shares are approximate.", "A shell's centre is the mean energy of the middle 80% of its filled states, over all its element's atoms, and its marks are the means around their 10% and 90% points. Its count includes its share of the bonds, so a formally empty shell has one too.", "What a shell has below the lowest energy that is counted, as in the 2s bands of N, O and F, is left out, so its count can be short.", "Energies are from the valence-band top, and states are counted down to −12 eV, or −17 for Ba 5p and In 5s. A shell may have gaps between its marks, so its centre is a mean and needn't be a level. Weight in a distant band can pull a mark far out, and the centre too.", "In reality the 5f states of Np are much changed by spin–orbit coupling and by correlation, which are left out, so their figures are only a rough guide.", "The shares of the highest filled and the lowest empty state are means over any states that are degenerate with them. Those within 0.3 eV can differ, since a flatter band nearby can outweigh that state.", "The rest of the states lies in shells that aren't named, such as most elements' outer s, or in no orbital, as between the atoms. Most metals' empty p shells aren't projected on, so their neighbours' counts and shares take in part of that weight.", "The empty d shell of Ba is projected on for the shares, and not for the counts.", "The d shells of Ba and Np are wide enough to take in part of the neighbours' states, so their weight in the filled states can be too high.", "These states are calculated without spin–orbit coupling, which would split Ba 5p and In 5p.", "The remaining notes are on the crystal's structure and ground state.", "Where empty 5f levels set the gap, that in r²SCAN can be far narrower than a hybrid functional's, and we haven't tested it against measurement.", "With spin–orbit coupling a gap in r²SCAN is usually too narrow, so it needn't be nearer the real one than the gap without."], "structure": {"cell": {"a": 5.592, "c": 11.406}, "sites": [["Ba", "2b", 0, 0, 0], ["In", "2c", "1/3", "2/3", 0.25], ["Np", "2d", "2/3", "1/3", 0.25], ["O", "12i", 0.0204, 0.3845, 0.6501]], "relaxed_in": "r²SCAN", "starting_structure": "a calculated one from the Alexandria database"}, "values": {"filled_shells": {"Ba 5p": {"electrons_per_atom": 5.9, "centre_eV": -10.04, "lower_mark_eV": -10.1, "upper_mark_eV": -9.3}, "In 5s": {"electrons_per_atom": 0.5, "centre_eV": -5.06, "lower_mark_eV": -10.2, "upper_mark_eV": -3.9}, "In 5p": {"electrons_per_atom": 0.7, "centre_eV": -2.97, "lower_mark_eV": -3.7, "upper_mark_eV": -0.9}, "Np 6d": {"electrons_per_atom": 1.7, "centre_eV": -3.14, "lower_mark_eV": -4.6, "upper_mark_eV": -1.9}, "Np 5f": {"electrons_per_atom": 3.5, "centre_eV": -1.8, "lower_mark_eV": -2.9, "upper_mark_eV": -0.4}, "O 2p": {"electrons_per_atom": 4.7, "centre_eV": -1.8, "lower_mark_eV": -3.7, "upper_mark_eV": -0.3}}, "shares_within_0.3_eV_of_the_valence_band_top_percent": {"O 2p": 82, "Np 5f": 9, "Ba 5d": 1, "the rest": 8}, "shares_within_0.3_eV_of_the_conduction_band_bottom_percent": {"Np 5f": 97, "O 2p": 3}, "shares_of_the_highest_filled_state_percent": {"O 2p": 86, "Np 5f": 7, "the rest": 6}, "shares_of_the_lowest_empty_state_percent": {"Np 5f": 98, "O 2p": 1}}, "ground_state": {"method": "r²SCAN", "program": "our DFT code", "energy_above_hull_meV_per_atom": 156, "magnetic_order": "none"}, "notes_on_the_results": {"notes": ["The highest energy at which Ba 5p holds most of the states is −9.90 eV, and the next band begins 4.80 eV above that."]}, "run_times": {"this_property": ["Our DFT code, r²SCAN single point with density of states, 2 runs (18 atoms, 75 k-points, 720-point k-mesh for the density of states): 23 to 32 s each on 16 vCPUs (Intel Xeon).", "Of these, the runs added for the analysis of the shells (methods run: r²SCAN) used 6.1 vCPU-minutes.", "Of these, the runs added for the analysis of the band edges (methods run: r²SCAN) used 8.5 vCPU-minutes.", "A calculation may also rest on runs that weren't added for it."]}}